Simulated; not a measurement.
{"step": "CH2CHC(O)CHCCHC* + O* → CHCHC(O)CHCCHC* + OH*", "face": "Ni(111)", "about": "Part of a network of reactions for the thermal atomic layer deposition of Ni on itself. The slab was cut from the crystal at rev-vdW-DF2's lattice (a = 3.497 Å), and is 6.1 Å thick, with its lowest 50% of atoms held. It's a magnet in rev-vdW-DF2, with up to 0.7 μB on an atom, and the learned potentials that proposed its structures take no spin. In rev-vdW-DF2's tests of this slab with Cl, CO and an adatom, a finer k-mesh than the energies' moved an energy of adsorption by up to 0.01 eV (0.8%), a wider cell (where the site was the same) by 0.007 eV (0.4%), and more held layers by 0.01 eV (0.6%), where the percentages are of those energies' mean size. r²SCAN+rVV10 makes the clean slab a stronger magnet than rev-vdW-DF2 does (0.81 μB an atom against 0.65), and can stand apart on it: counted from CH₄ and H₂, it puts a C atom 0.48 eV higher, against at most 0.13 on the pure metals without spin.", "method": "Plane-wave PAW DFT in our DFT code. rev-vdW-DF2 made the structures and vibrations, from starts that learned potentials proposed, and r²SCAN+rVV10, optB88-vdW and RPBE are single points on those structures. optB88-vdW is close kin to rev-vdW-DF2, so their agreement shows little, and RPBE has no dispersion, so it binds large fragments too weakly. A star marks what is adsorbed. Each fragment is alone in its cell on a clean face, where a film that grows is crowded and rough. Energies are electronic, with no zero-point energy unless they say so. The slab is Ni64, with its lowest 32 atoms held, in a cell of 0.85 nm² by 22.5 Å, with a dipole correction. Its k-mesh is 2×2 shifted for structures and 3×3 shifted for energies, which are extrapolated from a Gaussian smearing of 0.2 eV. Each energy had a search for lower electronic states. rev-vdW-DF2's also tested for a magnet, and the other methods have spin only where it found one. Wavenumbers are with the slab held still, so by the reduced mass the stretch of a bond to one of its atoms is too low, by up to about half where that atom is much the lighter. Reactants and products are each at their lowest found, and apart, from runs that aren't among those timed here. Atoms count as bonded within 1.22 times the sum of their covalent radii plus 0.1 Å, and hollows of different stacking aren't told apart.", "search": "The learned potential PET-MAD began 18 scans and 40 guesses with the bonds half made, and refined the lowest, which it also tried at 24 other places. Another learned potential climbed from 32 copies of the lowest tops. DFT tried 2 of the lowest paths, and a lower one may exist. Moves between sites and conformers are taken to be faster than the step. One calculator jumped between all these structures, which is the likely cause of any warning on its trajectory's energy.", "known_errors": ["Against 15 barriers of small molecules on Ru, Rh, Ir and NiAl, derived from measurements (three are those of functionals that match molecular beams, one of them RPBE), the mean absolute error was 0.41 eV (46% of the mean size) in rev-vdW-DF2, 0.50 (55%) in r²SCAN+rVV10, 0.35 (39%) in optB88-vdW and 0.16 (18%) in RPBE. On average rev-vdW-DF2 put the 7 from the gas 0.56 eV (77%) too low, the 5 splittings on the surface 0.29 eV (31%) too low and the 3 recombinations 0.28 eV (22%) too high. In rev-vdW-DF2, 29 differences between them of over 0.2 eV (0.87 on average) were 58% off, and 86% had the right sign. So rev-vdW-DF2 missed our pass mark (0.2 eV and 25%, with differences under 50% off and 85% right in sign). RPBE met it. Trends between faces are barely tested. No measured case had a halogen, a precursor or a large ligand, or was on Mo or a silicide.", "A random 162 steps were searched again on PET-MAD alone, about three times as hard and from another seed. In rev-vdW-DF2 its top was over 0.1 eV lower (about 14% of a typical barrier) in 24, and that much higher in 11. Only 10 of the lower ones were converged saddles that lead to the products, and those were at most 0.5 eV lower.", "As a test of the program alone, VASP made r²SCAN+rVV10 single points on the same structures for 1099 steps of smaller fragments without spin. Its barriers differed from our DFT code's by a mean 0.004 eV (0.6% of their mean size), and by at most 0.03."], "outcome": "The top is a saddle that was converged on DFT's forces, with a negative curvature along its mode. DFT relaxations from its two sides gave the structures before and after it. Those could stop at 0.05 eV/Å, so either may be a shelf and no true minimum.", "top_above_the_reactants_eV": {"rev-vdW-DF2": 1.51, "r²SCAN+rVV10": 1.37, "optB88-vdW": 1.59, "RPBE": 1.58, "range": "0.22 eV, 15% of their mean size (0.22 eV without RPBE)"}, "reaction_energy_eV": {"rev-vdW-DF2": 0.31, "r²SCAN+rVV10": 0.12, "optB88-vdW": 0.36, "RPBE": 0.34, "range": "0.24 eV, 85% of their mean size (0.24 eV without RPBE)", "signs": "agree"}, "rates": {"about": "By transition-state theory, at kT/h over the highest in free energy of the top and the two sides, with no tunnelling, diffusion or count of equivalent paths. Where two fragments meet, a constant is per site, and is to be multiplied by both coverages. The adsorbate's atoms vibrate harmonically on a rigid slab, with imaginary modes and those under 50 cm⁻¹ raised to that, which understates the entropy of what is loosely bound.", "°C": [200, 300, 400], "forward": {"rev-vdW-DF2_zero_point_change_to_the_top_eV": -0.16, "rev-vdW-DF2_prefactor_over_the_top_at_300_°C_per_s": "6.2e+12", "log10_rate_constant_per_s": {"rev-vdW-DF2": [-1.7, 0.9, 2.7], "r²SCAN+rVV10": [-0.1, 2.2, 3.8], "optB88-vdW": [-2.5, 0.2, 2.1], "RPBE": [-2.4, 0.3, 2.2], "range": [2.4, 2.0, 1.7], "range_without_RPBE": [2.4, 2.0, 1.7]}}, "backward": {"rev-vdW-DF2_zero_point_change_to_the_top_eV": -0.13, "rev-vdW-DF2_prefactor_over_the_top_at_300_°C_per_s": "7.2e+12", "log10_rate_constant_per_s": {"rev-vdW-DF2": [1.4, 3.4, 4.8], "r²SCAN+rVV10": [1.0, 3.1, 4.5], "optB88-vdW": [1.2, 3.2, 4.7], "RPBE": [1.0, 3.1, 4.6], "range": [0.4, 0.3, 0.3], "range_without_RPBE": [0.4, 0.3, 0.3]}}}, "in_rev-vdW-DF2": {"apart": {"CH2CHC(O)CHCCHC*": "C to 3 Ni (×2); C to 1 Ni (×4); O to 1 Ni; C to 2 Ni", "O*": "O to 3 Ni", "CHCHC(O)CHCCHC*": "C to 3 Ni (×3); C to 1 Ni (×3); O to 1 Ni", "OH*": "O to 3 Ni"}, "along_the_path": {"before": {"eV_against_the_top_on_the_structures_mesh": -1.17, "parting_C11–H13_Å": 1.09, "forming_H13–O14_Å": 2.17, "bonded": "C to 3 Ni (×2); C to 1 Ni (×4); O to 1 Ni; C to 2 Ni; O to 3 Ni"}, "top": {"eV_against_the_top_on_the_structures_mesh": 0.0, "parting_C11–H13_Å": 1.46, "forming_H13–O14_Å": 1.23, "bonded": "C to 3 Ni (×3); C to 1 Ni (×4); O to 1 Ni; O to 2 Ni"}, "after": {"eV_against_the_top_on_the_structures_mesh": -0.59, "parting_C11–H13_Å": 2.49, "forming_H13–O14_Å": 0.98, "bonded": "C to 3 Ni (×3); C to 1 Ni (×3); O to 1 Ni; O to 2 Ni"}}, "at_the_top": {"bonds_to_the_slab_Å": {"C1–Ni(s)": [1.83, 1.83, 1.94], "C2–Ni(s)": [2.08], "C4–Ni(s)": [1.93, 2.18, 2.26], "C5–Ni(s)": [2.04], "C7–Ni(s)": [2.34], "O8–Ni(s)": [1.94], "C9–Ni(s)": [1.98], "C11–Ni(s)": [2.0, 2.13, 2.24], "O14–Ni(s)": [1.87, 1.88]}, "own_bonds_Å": {"C1–C2": 1.41, "C2–C4": 1.44, "C4–C5": 1.44, "C5–C7": 1.46, "C7–O8": 1.31, "C7–C9": 1.47, "C9–C11": 1.44, "H13–O14": 1.23}, "bader_charge_e": -2.06, "bader_charges_e": {"C1": -0.42, "C2": -0.06, "C4": -0.24, "C5": -0.12, "C7": 0.67, "O8": -1.07, "C9": -0.11, "C11": -0.43, "O14": -0.95}, "work_function_eV": {"clean": 5.33, "with_it": 4.91}, "d_band_centre_of_the_bonded_atoms_when_clean_eV": -1.46, "moment_of_the_cell_μB": {"clean": 41.45, "with_it": 38.93}, "largest_move_of_a_slab_atom_Å": 0.15, "wavenumbers_cm-1": "1562i 109 159 199 258 279 289 326 350 374 387 414 432 434 446 485 495 511 574 630 636 733 787 798 828 869 1063 1071 1112 1126 1166 1176 1221 1259 1295 1303 1333 1361 2604 2993 2999 3040", "structure_Å": "C1 0.00 0.00 1.19; C2 -0.83 0.78 2.03; H3 -1.39 0.35 2.87; C4 -1.06 2.14 1.60; C5 -2.20 2.87 2.07; H6 -2.97 2.36 2.67; C7 -2.32 4.32 2.01; O8 -3.50 4.88 2.05; C9 -1.12 5.16 1.97; H10 -0.18 4.75 2.36; C11 -1.22 6.54 1.58; H12 -2.21 7.02 1.85; H13 -0.42 7.75 1.76; O14 -0.11 8.89 1.41; Ni(s) -0.07 -1.46 0.09; Ni(s) -1.40 0.66 0.03; Ni(s) 1.22 0.68 0.01; Ni(s) -2.57 2.82 0.06; Ni(s) -0.05 2.82 0.10; Ni(s) -1.28 4.95 0.01; Ni(s) -3.84 4.98 0.14; Ni(s) -2.53 7.12 0.02; Ni(s) -0.04 7.05 0.05; Ni(s) -1.33 9.34 0.06; Ni(s) 1.13 9.25 0.06"}}, "run_times": ["a search for a fragment's poses with the learned potential PET-MAD (77 atoms): 708 s on 16 vCPUs (AMD EPYC).", "a search for a step's saddles with the learned potential PET-MAD (78 atoms): 1,483 s on 16 vCPUs (AMD EPYC).", "rev-vdW-DF2 search for a saddle and its ends in our DFT code, with the learned potential PET-MAD choosing the steps (78 atoms): 806 s on 16 vCPUs (AMD EPYC).", "rev-vdW-DF2 relaxation of a slab in our DFT code (64 atoms): 78 s on 16 vCPUs (AMD EPYC).", "rev-vdW-DF2 single point on a slab in our DFT code, with a search for lower electronic states, 3 runs (64 to 78 atoms): 145 to 236 s each on 16 vCPUs (AMD EPYC, Intel Xeon).", "r²SCAN+rVV10 single point on a slab in our DFT code, with a search for lower electronic states, 2 runs (64 to 78 atoms): 550 to 851 s each on 16 vCPUs (Intel Xeon).", "optB88-vdW single point on a slab in our DFT code, with a search for lower electronic states, 2 runs (64 to 78 atoms): 158 to 430 s each on 16 vCPUs (AMD EPYC, Intel Xeon).", "RPBE single point on a slab in our DFT code, with a search for lower electronic states, 2 runs (64 to 78 atoms): 139 to 316 s each on 16 vCPUs (AMD EPYC, Intel Xeon).", "searches for saddles and their ends with a learned potential, and not DFT (78 atoms): 14 s on one shared H100.", "rev-vdW-DF2 force constants of an adsorbate by finite differences in our DFT code, 3 runs (78 atoms): 585 to 665 s each on 16 vCPUs (AMD EPYC, Intel Xeon)."]}